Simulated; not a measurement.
{"formula": "CsTeSe3", "space_group": "P2_1/c", "property": "point defect", "of": {"defect": "Te vacancy"}, "method": {"name": "DD-RSH-CAM supercell at one k-point, with the atoms held where r²SCAN+rVV10 left them after a search in PBEsol, and corrected for its size", "program": "VASP 6.6.1, with our DFT code for the band gap and the permittivities, and pydefect 0.10.1 for the correction", "known_error": "Seven anion vacancies' levels were 0.2 eV from measured ones on average."}, "notes": ["Charges from +2 to −2 were calculated, in a supercell of 60 atoms whose images lie 10.1 Å apart. There, at one mean-value k-point, away from Γ, VASP relaxed 16 defect structures with PBEsol, and then, with r²SCAN+rVV10, the best at each charge that the defect held. A relaxation stops, often at its first step in the second functional, once it is predicted to gain under 4 meV more in the first or 8 meV in the second, and that gain is counted. One that runs out of steps may have up to 50 meV left. The size correction (after Kumagai and Oba) uses a static permittivity of 8 to 23 by axis.", "Only the nearest neighbours are listed, so longer bonds may be left out.", "The remaining notes are on the crystal's structure and ground state.", "Without spin–orbit coupling, a narrow gap in r²SCAN+rVV10 of a compound of Sb, Te, Hg or Tl can be too wide as well as too narrow."], "caution": "Some of these results are doubtful; see the notes after them.", "values": {"host_band_gap_eV": 1.49, "stable_charges": null, "transition_levels": [{"charges": "0/-2", "above_valence_band_eV": null, "below_conduction_band_eV": null}]}, "structure": {"cell": {"a": 7.44, "b": 6.756, "c": 13.426, "beta": 95.66}, "sites": [["Cs", "4e", 0.1384, 0.1104, 0.3568], ["Te", "4e", 0.3762, 0.5663, 0.6246], ["Se", "4e", 0.1151, 0.5975, 0.4678], ["Se", "4e", 0.3469, 0.0059, 0.7095], ["Se", "4e", 0.4528, 0.1982, 0.5798]], "relaxed_in": "r²SCAN+rVV10", "starting_structure": "a calculated one from the Materials Project"}, "ground_state": {"method": "r²SCAN+rVV10", "program": "our DFT code", "energy_above_hull_meV_per_atom": 0, "magnetic_order": "none"}, "notes_on_the_results": {"notes": ["From another starting structure this defect rearranged the whole cell, so a lower form exists, its energies are upper limits, and its levels may be wrong.", "VASP then ran DD-RSH-CAM on three of the defect's structures and on the perfect cell, with the atoms held. Those are the states that were stable in r²SCAN or might become so, and the hybrid hasn't tested any other charge. The valence-band top is the perfect cell's highest level, moved by r²SCAN's step from its k-point to the true top, and the gap of 1.5 eV is DD-RSH-CAM's by our DFT code. These values leave out spin–orbit coupling, which narrows the ground state's gap by 0.02 eV. DD-RSH-CAM's share of exact exchange falls from 100% at short range to 12% at long range, which is the inverse of the crystal's electronic permittivity, and is half way between at 0.4 Å.", "As the Fermi level rises through the gap, the defect's charge seems to go from 0 to −2. (0/−2) isn't settled: at a charge of −1, its hole might trap itself in so polar a crystal, and no distortion that would trap it was calculated. Whatever that state's energy, the charges 0 and −2 cross 0.91 eV above the valence-band top and 0.58 eV below the conduction-band bottom. The charge of 0 may not be stable at all, since the state at a charge of −1 may lie lower. No positive state was found to be stable in the gap (though the crossing (+1/0) lies only 0.27 eV inside the valence band).", "Counting from the valence-band top, the study from r²SCAN+rVV10's energies, in HSE06's gap of 1.3 eV, has (0/−2) unsettled at 0.59 eV.", "At a charge of 0, one Se atom nearby moves 1.7 Å towards the site, and then has 2 Se at 2.40 Å. At a charge of −2, its 4 nearest Se (at first 2.63 to 3.20 Å away) move by up to 0.2 Å outwards.", "At a charge of +1, DD-RSH-CAM leaves a force of 0.7 eV/Å, net of any in the perfect cell, on an atom of a localised state that misses being stable by 0.27 eV, so that state might gain up to some tenths of an eV by relaxing.", "The remark that a lower form exists rests on runs at a charge of −4 and −6, beyond the charges that were calculated here. So a further charge may be stable, but that doesn't show a lower form at any of these."]}, "run_times": {"this_property": ["Our DFT code, r²SCAN DFPT permittivity and Born charges with their ground state (20 atoms, 36 k-points, further k-points of its own for the field's response): 11 min on 4 vCPUs (AMD EPYC).", "Our DFT code, RPA@r²SCAN dielectric matrix at one q-point with its ground state (20 atoms, 2 k-points, 2,802 empty bands, 100 eV screening cutoff): 2.9 min on 16 vCPUs (AMD EPYC).", "Our DFT code, DD-RSH-CAM single point (20 atoms, 24 k-points): 5.6 min on 32 vCPUs (Intel Xeon).", "Our DFT code, DD-RSH-CAM's screened stand-in single point with band energies (20 atoms, 24 k-points, bands at 3 k-points): 8.4 min on 32 vCPUs (Intel Xeon).", "Our DFT code, r²SCAN single point (20 atoms, 18 k-points): 13 s on 4 vCPUs (Intel Xeon 6975P-C).", "Our DFT code, r²SCAN single point (20 atoms, 60 k-points): 12 s on 16 vCPUs (AMD EPYC).", "Our DFT code, r²SCAN single point with band energies, 4 runs (20 atoms): from 16 s (18 k-points, bands at 10 k-points) to 97 s (18 k-points, bands at 26 k-points) on 4 vCPUs, summing to 4.0 min.", "Our DFT code, HSE06 single point with band energies (20 atoms, 24 k-points, bands at 3 k-points): 6.1 min on 32 vCPUs (Intel Xeon).", "Our DFT code, r²SCAN DFPT Γ-point phonons, permittivity and Born charges with their ground state (20 atoms, 36 k-points, further k-points of its own for the field's response): 4.0 min on 16 vCPUs (AMD EPYC).", "pydefect, finite-size charge corrections, 19 runs: 2 to 4 s each on 4 vCPUs, summing to 46 s.", "Its runs, timed or not, include those on the perfect crystal, and the semilocal search for the defect's structures."]}}